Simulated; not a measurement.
{"formula": "Al2SiO5", "space_group": "Pnnm", "property": "orbital make-up of the electronic states", "method": {"name": "r²SCAN, with Löwdin's projections of the states", "program": "our DFT code", "known_error": "In our tests on 61 crystals, our DFT code and VASP agreed within 0.05 eV on a centre and 1 point on a share nine times in ten, but another choice of orbitals often changes a share by 10 to 60% of itself, and typically moves a centre by 0.1 eV, or by 0.3 for an early metal's d and 0.7 for a metal's p."}, "notes": ["Our DFT code projects the states on free atoms' orbitals, made orthogonal by Löwdin's method, and our own script averages over energy, so counts and shares are approximate.", "A shell's centre is the mean energy of the middle 80% of its filled states, over all its element's atoms, and its marks are the means around their 10% and 90% points. Its count includes its share of the bonds, so a formally empty shell has one too.", "What a shell has below the lowest energy that is counted, as in the 2s bands of N, O and F, is left out, so its count can be short.", "Energies are from the valence-band top, and states are counted down to −12 eV. A shell may have gaps between its marks, so its centre is a mean and needn't be a level. Weight in a distant band can pull a mark far out, and the centre too.", "The shares of the highest filled and the lowest empty state are means over any states that are degenerate with them. Those within 0.3 eV can differ, since a flatter band nearby can outweigh that state.", "The remaining notes are on the crystal's structure and ground state.", "The gap in r²SCAN is typically 20 to 30% too narrow, by our tests."], "caution": "Some of these results are doubtful; see the notes after them.", "values": {"filled_shells": {"Al 3p": {"electrons_per_atom": 0.7, "centre_eV": -4.01, "lower_mark_eV": -6.2, "upper_mark_eV": -1.8}, "Si 3p": {"electrons_per_atom": 0.9, "centre_eV": -4.74, "lower_mark_eV": -6.5, "upper_mark_eV": -2.6}, "O 2p": {"electrons_per_atom": 5.2, "centre_eV": -3.0, "lower_mark_eV": -6.1, "upper_mark_eV": -0.7}}, "shares_within_0.3_eV_of_the_valence_band_top_percent": {"O 2p": 97, "Al 3p": 1, "the rest": 2}, "shares_within_0.3_eV_of_the_conduction_band_bottom_percent": {"Al 3p": 8, "Si 3p": 4, "O 2p": 2, "the rest": 86}, "shares_of_the_highest_filled_state_percent": {"O 2p": 98, "the rest": 2}, "shares_of_the_lowest_empty_state_percent": {"Si 3p": 3, "Al 3p": 1, "O 2p": 1, "the rest": 95}}, "structure": {"cell": {"a": 7.791, "b": 7.897, "c": 5.558}, "sites": [["Al", "4e", 0, 0, 0.2418], ["Al", "4g", 0.1297, 0.3612, 0], ["Si", "4g", 0.2462, 0.7484, 0], ["O", "4g", 0.0773, 0.1371, 0], ["O", "4g", 0.1029, 0.5999, 0], ["O", "4g", 0.4247, 0.6376, 0], ["O", "8h", 0.2298, 0.8666, 0.2396]], "relaxed_in": "r²SCAN", "starting_structure": "a measured one from the Crystallography Open Database"}, "ground_state": {"method": "r²SCAN", "program": "our DFT code", "energy_above_hull_meV_per_atom": 0, "magnetic_order": "none"}, "notes_on_the_results": {"notes": ["The rest of the states lies in shells that aren't named, such as most elements' outer s, or in no orbital, as between the atoms. At the conduction-band bottom it is so large that the named shells are a poor description."]}, "run_times": {"this_property": ["Our DFT code, r²SCAN single point with density of states (32 atoms, 80 k-points, 490-point k-mesh for the density of states): 34 s on 16 vCPUs (Intel Xeon)."]}}